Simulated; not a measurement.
{"formula": "ZnInGaSeS3", "space_group": "P1", "property": "shifts of the vibrations at Γ with pressure", "method": {"name": "harmonic modes at Γ, from force constants by perturbation theory in r²SCAN, in cells with 2% less and more volume, with the shape and atoms relaxed", "program": "The DFT code, with our own scripts for the modes and their slopes", "known_error": "In our tests on 14 insulators without moments, half of 62 measured slopes, all under 10 cm⁻¹ per GPa, were met within 0.4, and nine in ten within 1.1."}, "notes": ["A Grüneisen parameter is −d ln ν/d ln V, and a slope is that times the frequency over the bulk modulus, both at zero pressure and 0 K.", "In our tests, two codes' Grüneisen parameters differed by up to 0.15 for lines above 170 cm⁻¹, and mostly by up to 0.4 for those from 90 to 150, and none under 90 was compared. For a line near 90 cm⁻¹ that pressure softens fast, they were −5.9 and −4.4.", "Polar modes are taken at their transverse frequencies.", "The cell's angles change too, so the axes' changes needn't add up to the volume's.", "The remaining notes are on the crystal's structure and ground state.", "The gap in r²SCAN is typically 20 to 30% too narrow, by our tests."], "structure": {"cell": {"a": 5.581, "b": 5.582, "c": 6.551, "alpha": 114.32, "beta": 114.32, "gamma": 90.82}, "sites": [["Zn", "1a", 0, 0, 0], ["In", "1a", 0.4949, 0.5093, 0.0043], ["Ga", "1a", 0.2546, 0.7648, 0.5099], ["Se", "1a", 0.8902, 0.3761, 0.2872], ["S", "1a", 0.1104, 0.1101, 0.7368], ["S", "1a", 0.367, 0.8976, 0.2684], ["S", "1a", 0.6203, 0.6408, 0.7368]], "relaxed_in": "r²SCAN", "starting_structure": "a calculated one from the Open Quantum Materials Database"}, "values": {"highest_mode_slope_cm-1_per_GPa": 4.8, "highest_mode_gruneisen_parameter": 0.59, "least_gruneisen_parameter_of_modes_from_50_cm-1": 0.0, "modes": [{"frequency_cm-1": 84, "symmetry": "A", "allowed_in": "Raman and infrared", "gruneisen_parameter": 0.1, "slope_cm-1_per_GPa": 0.2, "kinetic_energy_and_motion": "Se 34%, In 29%, Zn 16%"}, {"frequency_cm-1": 88, "symmetry": "A", "allowed_in": "Raman and infrared", "gruneisen_parameter": 0.5, "slope_cm-1_per_GPa": 1.0, "kinetic_energy_and_motion": "In 41%, Zn 38%"}, {"frequency_cm-1": 96, "symmetry": "A", "allowed_in": "Raman and infrared", "gruneisen_parameter": 0.0, "slope_cm-1_per_GPa": 0.1, "kinetic_energy_and_motion": "S 36%, In 28%, Ga 26%"}, {"frequency_cm-1": 108, "symmetry": "A", "allowed_in": "Raman and infrared", "gruneisen_parameter": 0.2, "slope_cm-1_per_GPa": 0.7, "kinetic_energy_and_motion": "Zn 37%, Ga 21%, Se 18%"}, {"frequency_cm-1": 115, "symmetry": "A", "allowed_in": "Raman and infrared", "gruneisen_parameter": 0.4, "slope_cm-1_per_GPa": 1.0, "kinetic_energy_and_motion": "Zn 46%, In 22%, S 18%"}, {"frequency_cm-1": 150, "symmetry": "A", "allowed_in": "Raman and infrared", "gruneisen_parameter": 0.2, "slope_cm-1_per_GPa": 0.8, "kinetic_energy_and_motion": "Ga 45%, S 31%, Se 17%"}, {"frequency_cm-1": 187, "symmetry": "A", "allowed_in": "Raman and infrared", "gruneisen_parameter": 1.12, "slope_cm-1_per_GPa": 4.9, "kinetic_energy_and_motion": "S 36%, Se 28%, Zn 20%"}, {"frequency_cm-1": 208, "symmetry": "A", "allowed_in": "Raman and infrared", "gruneisen_parameter": 1.19, "slope_cm-1_per_GPa": 5.8, "kinetic_energy_and_motion": "Se 51%, S 24%, Zn 19%"}, {"frequency_cm-1": 215, "symmetry": "A", "allowed_in": "Raman and infrared", "gruneisen_parameter": 1.01, "slope_cm-1_per_GPa": 5.1, "kinetic_energy_and_motion": "Se 50%, In 25%, S 19%"}, {"frequency_cm-1": 243, "symmetry": "A", "allowed_in": "Raman and infrared", "gruneisen_parameter": 1.18, "slope_cm-1_per_GPa": 6.7, "kinetic_energy_and_motion": "S 41%, Zn 23%, Ga 18%"}, {"frequency_cm-1": 246, "symmetry": "A", "allowed_in": "Raman and infrared", "gruneisen_parameter": 1.16, "slope_cm-1_per_GPa": 6.6, "kinetic_energy_and_motion": "S 48%, Ga 18%, Zn 18%"}, {"frequency_cm-1": 249, "symmetry": "A", "allowed_in": "Raman and infrared", "gruneisen_parameter": 0.99, "slope_cm-1_per_GPa": 5.7, "kinetic_energy_and_motion": "S 42%, Ga 25%"}, {"frequency_cm-1": 298, "symmetry": "A", "allowed_in": "Raman and infrared", "gruneisen_parameter": 0.9, "slope_cm-1_per_GPa": 6.3, "kinetic_energy_and_motion": "S 77%"}, {"frequency_cm-1": 301, "symmetry": "A", "allowed_in": "Raman and infrared", "gruneisen_parameter": 0.86, "slope_cm-1_per_GPa": 6.0, "kinetic_energy_and_motion": "S 89%"}, {"frequency_cm-1": 327, "symmetry": "A", "allowed_in": "Raman and infrared", "gruneisen_parameter": 0.49, "slope_cm-1_per_GPa": 3.7, "kinetic_energy_and_motion": "S 86%; stretches Ga–S"}, {"frequency_cm-1": 331, "symmetry": "A", "allowed_in": "Raman and infrared", "gruneisen_parameter": 1.06, "slope_cm-1_per_GPa": 8.2, "kinetic_energy_and_motion": "S 87%"}, {"frequency_cm-1": 344, "symmetry": "A", "allowed_in": "Raman and infrared", "gruneisen_parameter": 0.68, "slope_cm-1_per_GPa": 5.4, "kinetic_energy_and_motion": "S 79%, Ga 20%; stretches Ga–S"}, {"frequency_cm-1": 345, "symmetry": "A", "allowed_in": "Raman and infrared", "gruneisen_parameter": 0.59, "slope_cm-1_per_GPa": 4.8, "kinetic_energy_and_motion": "S 87%; stretches Ga–S"}], "bulk_modulus_GPa": 43, "percent_change_of_axes_for_1_percent_of_volume": {"a": 0.38, "b": 0.37, "c": 0.26}}, "ground_state": {"method": "r²SCAN", "program": "dft", "energy_above_hull_meV_per_atom": 12, "magnetic_order": "none"}, "notes_on_the_results": {"notes": ["A separate calculation of its harmonic spectrum, by frozen waves, found no imaginary mode at its own wavevectors."]}, "run_times": {"this_property": ["r²SCAN relaxation in a fixed cell, 9 runs (7 atoms, 294 k-points): from 11 s (1 step) to 44 s (4 steps) on 16 vCPUs (AMD EPYC), summing to 4.5 min.", "r²SCAN DFPT Γ-point phonons with their ground state, 3 runs (7 atoms, 100 k-points): 26 to 75 s each on 16 vCPUs (Intel Xeon), summing to 2.3 min.", "Together these used 1.8 vCPU-hours."]}}